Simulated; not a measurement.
{"formula": "C11H11F3O4", "space_group": "C2", "property": "Bader charges", "method": {"name": "r²SCAN+rVV10, with Bader's analysis of the density", "program": "our DFT code", "known_error": "In our tests on over 100 crystals, our DFT code's and VASP's mean charges of an element differed by 0.01 e in the median, and by about 0.3 e at most, in perchlorates, where our DFT code's match a calculation with all the electrons."}, "notes": ["Sites are numbered by element in the order of the structure's list, and are given only where an element's atoms differ by 0.05 e or more.", "A Bader charge is not an oxidation state: in a salt it's usually smaller, and in an alloy it also counts how the atoms share the space.", "Our own script averages the atoms' charges, and gives any maximum of the density on a bond between two like atoms of a non-metal or metalloid to those atoms.", "The remaining notes are on the crystal's structure and ground state.", "In a crystal of molecules, the gap in r²SCAN+rVV10 was typically 35 to 45% narrower than by G₀W₀ in our tests."], "values": {"mean_charges_e": {"C": 0.39, "H": 0.22, "O": -1.17, "F": -0.68}, "charges_of_unlike_sites_e": {"C1": 0.06, "C2": 0.48, "C3": 0.49, "C4": 0.57, "C5": 0.54, "C6": 0.03, "C7": 0.52, "C8": 0.49, "C9": 0.52, "C10": 0.57, "C11": 0.04, "H1": 0.63, "H2": 0.13, "H3": 0.65, "H4": 0.05, "H5": 0.04, "H6": 0.62, "H7": 0.04, "H8": 0.03, "H9": 0.07, "H10": 0.11, "H11": 0.05, "O1": -1.21, "O2": -1.2, "O3": -1.19, "O4": -1.08}, "mean_basin_volumes_Å3": {"C": 8.0, "H": 4.9, "O": 15.1, "F": 15.4}}, "structure": {"cell": {"a": 13.151, "b": 4.75, "c": 16.198, "beta": 98.05}, "sites": [["C", "4c", 0.0359, 0, 0.3907], ["C", "4c", 0.054, 0.8067, 0.3305], ["C", "4c", 0.1163, 0.2333, 0.8325], ["C", "4c", 0.1174, 0.1668, 0.4244], ["C", "4c", 0.1409, 0.7443, 0.1471], ["C", "4c", 0.1485, 0.7718, 0.3029], ["C", "4c", 0.1603, 0.5827, 0.2304], ["C", "4c", 0.1999, 0.0117, 0.844], ["C", "4c", 0.207, 0.5814, 0.0928], ["C", "4c", 0.2132, 0.138, 0.3986], ["C", "4c", 0.2292, 0.9419, 0.339], ["H", "4c", 0.0077, 0.5785, 0.1033], ["H", "4c", 0.0391, 0.0194, 0.5897], ["H", "4c", 0.0216, 0.0922, 0.906], ["H", "4c", 0.0614, 0.1769, 0.7779], ["H", "4c", 0.1071, 0.4037, 0.2287], ["H", "4c", 0.1264, 0.3386, 0.007], ["H", "4c", 0.1484, 0.4383, 0.8204], ["H", "4c", 0.1668, 0.8116, 0.8606], ["H", "4c", 0.1704, 0.9583, 0.1562], ["H", "4c", 0.1952, 0.4238, 0.6796], ["H", "4c", 0.2263, 0.7071, 0.0406], ["O", "4c", 0.0369, 0.7683, 0.1131], ["O", "4c", 0.0647, 0.2616, 0.9042], ["O", "4c", 0.1578, 0.3258, 0.0651], ["O", "4c", 0.2369, -0.0199, 0.7648], ["F", "4c", 0.0259, 0.6452, 0.7033], ["F", "4c", 0.1054, 0.3564, 0.4833], ["F", "4c", 0.2103, 0.8062, 0.5678]], "relaxed_in": "r²SCAN+rVV10", "starting_structure": "a measured one from the Crystallography Open Database"}, "ground_state": {"method": "r²SCAN+rVV10", "program": "our DFT code", "energy_above_hull_meV_per_atom": 300, "magnetic_order": "none"}, "notes_on_the_results": {"notes": ["The remaining notes are on the crystal's structure and ground state.", "Its volume ends 6% smaller than in the measured structure from which it began. The calculation leaves out thermal and zero-point expansion."]}, "run_times": {"this_property": ["Our DFT code, r²SCAN+rVV10 single point with Bader charges (58 atoms, 96 k-points): 35 s on 16 vCPUs (AMD EPYC)."]}}